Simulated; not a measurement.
{"formula": "La8P3Se4F", "space_group": "R-3m", "property": "orbital make-up of the electronic states", "method": {"name": "r²SCAN+rVV10, with Löwdin's projections of the states", "program": "our DFT code", "known_error": "In our tests on 61 crystals, our DFT code and VASP agreed within 0.05 eV on a centre and 1 point on a share nine times in ten, but another choice of orbitals often changes a share by 10 to 60% of itself, and typically moves a centre by 0.1 eV, or by 0.3 for an early metal's d and 0.7 for a metal's p."}, "notes": ["Our DFT code projects the states on free atoms' orbitals, made orthogonal by Löwdin's method, and our own script averages over energy, so counts and shares are approximate.", "A shell's centre is the mean energy of the middle 80% of its filled states, over all its element's atoms, and its marks are the means around their 10% and 90% points. Its count includes its share of the bonds, so a formally empty shell has one too.", "What a shell has below the lowest energy that is counted, as in the 2s bands of N, O and F, is left out, so its count can be short.", "Energies are from the Fermi level, and states are counted down to −12 eV. A shell may have gaps between its marks, so its centre is a mean and needn't be a level. Weight in a distant band can pull a mark far out, and the centre too.", "Densities of states are of both spins, and are converged to about 5%, except beside narrow peaks and in dips. Those at the Fermi level are averaged over about 0.1 eV, so beside a steep edge they take in its tail.", "The rest of the states lies in shells that aren't named, such as most elements' outer s, or in no orbital, as between the atoms. Most metals' empty p shells aren't projected on, so their neighbours' counts and shares take in part of that weight.", "The d shell of La is wide enough to take in part of the neighbours' states, so its weight in the filled states and at the Fermi level can be too high.", "The f shell of La is empty in the free atom, so its count is mixed in from other states, and its weight in the filled states and at the Fermi level depends much on the projection.", "These states are calculated without spin–orbit coupling, which would split Se 4p."], "structure": {"cell": {"a": 8.423, "c": 21.004}, "sites": [["La", "6c", 0, 0, 0.2443], ["La", "18h", 0.1643, 0.8357, 0.0889], ["P", "9d", 0.5, 0, 0.5], ["Se", "3a", 0, 0, 0], ["Se", "9e", 0.5, 0, 0], ["F", "3b", 0, 0, 0.5]], "relaxed_in": "r²SCAN+rVV10", "starting_structure": "a calculated one from the Alexandria database"}, "values": {"filled_shells": {"La 5d": {"electrons_per_atom": 1.9, "centre_eV": -2.79, "lower_mark_eV": -6.4, "upper_mark_eV": -0.3}, "La 4f": {"electrons_per_atom": 0.2, "centre_eV": -2.3, "lower_mark_eV": -5.1, "upper_mark_eV": -0.2}, "P 3p": {"electrons_per_atom": 3.7, "centre_eV": -2.77, "lower_mark_eV": -3.6, "upper_mark_eV": -2.4}, "Se 4p": {"electrons_per_atom": 4.5, "centre_eV": -4.28, "lower_mark_eV": -4.9, "upper_mark_eV": -3.2}, "F 2p": {"electrons_per_atom": 5.6, "centre_eV": -7.38, "lower_mark_eV": -7.4, "upper_mark_eV": -7.3}}, "states_at_the_fermi_level_per_eV_per_atom": 0.48, "mean_states_per_eV_per_atom_in_ranges_from_the_fermi_level": {"−1.5 to 0 eV": 0.25, "−0.3 to 0 eV": 0.43, "0 to 0.3 eV": 0.48, "0 to 1.5 eV": 0.89}, "shares_at_the_fermi_level_percent": {"La 5d": 75, "La 4f": 13, "Se 4p": 3, "P 3p": 2, "F 2p": 1, "the rest": 5}, "states_at_the_fermi_level_per_eV_per_atom_of_its_element": {"La 5d": 0.72, "La 4f": 0.13, "P 3p": 0.063, "Se 4p": 0.062, "F 2p": 0.043}}, "ground_state": {"method": "r²SCAN+rVV10", "program": "our DFT code", "energy_above_hull_meV_per_atom": 73, "magnetic_order": "none"}, "notes_on_the_results": {"notes": ["Within 1.5 eV of the Fermi level the density of states, per eV and atom and averaged over about 0.1 eV, is highest (2.21) at the upper end of that range. Within 1.5 eV of the Fermi level it is lowest (0.016) at the lower end of that range."]}, "run_times": {"this_property": ["Our DFT code, r²SCAN+rVV10 single point with density of states (16 atoms, 5×5×5 k-mesh, 10×10×10 k-mesh for the density of states): 31 s on 16 vCPUs (AMD EPYC)."]}}